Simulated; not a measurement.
{"formula": "YOF", "space_group": "Pnma", "property": "Seebeck coefficient against doping and temperature", "of": {"carriers": "holes"}, "method": {"name": "Boltzmann equation at a constant relaxation time, on HSE06's bands with spin–orbit coupling, as our own script fitted them to its levels and r²SCAN's", "program": "The DFT code and BoltzTraP2 26.3.1", "known_error": "In our only tests with gaps over 1 eV in r²SCAN, on three oxides and TiCoSb, whose gaps reach 2.2 eV, it fell short of all 14 measured coefficients, typically by a third. Our checks add no k-points between the lines that a note describes, so a value can occasionally be off by several times what they show, above all where many bands cross near an edge, as in a supercell."}, "notes": ["Each mass is that of one parabolic band with as many holes and the same conductivity or Seebeck coefficient.", "While one sign of carrier conducts, the coefficient depends on how the relaxation time changes with energy, and not on its length. The second set of values has scattering in proportion to the density of states, which in doped crystals missed measurements by more, nearly always falling short, and sometimes had the wrong sign.", "Doping only moves the Fermi level in the static crystal's bands, which is crude at 10²¹ per cm³. Phonon drag and polarons are left out, and whether the crystal can be so doped or so heated isn't calculated.", "The remaining notes are on the crystal's structure and ground state.", "The gap in r²SCAN is typically 20 to 30% too narrow, by our tests."], "caution": "Some of these results are doubtful; see the notes after them.", "values": {"net_doping_per_cm3": [1e+18, 1e+19, 1e+20, 1e+21], "seebeck_coefficient_microvolt_per_K": {"300 K": [696, 499, 310, 173], "600 K": [828, 630, 433, 244], "900 K": [870, 671, 473, 276]}, "seebeck_coefficient_with_scattering_by_density_of_states_microvolt_per_K": {"300 K": [602, 404, 212, 76], "600 K": [748, 550, 356, 191], "900 K": [828, 630, 433, 248]}, "seebeck_coefficient_by_axis_microvolt_per_K": {"a": {"300 K": [null, null, null, null], "600 K": [null, null, null, null], "900 K": [null, null, null, null]}, "b": {"300 K": [668, 470, 278, 133], "600 K": [790, 592, 395, 211], "900 K": [842, 643, 446, 252]}, "c": {"300 K": [728, 531, 343, 203], "600 K": [852, 654, 456, 262], "900 K": [883, 685, 486, 287]}}, "conductivity_over_relaxation_time_1e18_per_ohm_m_s": {"300 K": [0.013, 0.13, 1.3, 12], "600 K": [0.012, 0.12, 1.2, 12], "900 K": [0.012, 0.12, 1.2, 12]}, "conductivity_over_relaxation_time_by_axis_1e18_per_ohm_m_s": {"a": {"300 K": [null, null, null, null], "600 K": [null, null, null, null], "900 K": [null, null, null, null]}, "b": {"300 K": [0.02, 0.2, 1.9, 15], "600 K": [0.014, 0.14, 1.3, 12], "900 K": [0.011, 0.11, 1.1, 11]}, "c": {"300 K": [0.019, 0.19, 1.9, 21], "600 K": [0.023, 0.23, 2.3, 24], "900 K": [0.024, 0.24, 2.4, 25]}}, "fermi_level_below_the_valence_band_top_eV": {"300 K": [-0.14, -0.08, -0.01, 0.07], "600 K": [-0.35, -0.23, -0.11, 0.02], "900 K": [-0.58, -0.4, -0.22, -0.03]}, "conductivity_mass_in_electron_masses": {"300 K": [2.2, 2.2, 2.2, 2.4], "600 K": [2.3, 2.3, 2.3, 2.4], "900 K": [2.4, 2.4, 2.4, 2.4]}, "seebeck_mass_in_electron_masses": {"300 K": [4.8, 4.8, 5.1, 7.6], "600 K": [6.7, 6.7, 6.7, 7.0], "900 K": [6.1, 6.1, 6.1, 6.0]}, "highest_power_factor_over_relaxation_time_1e10_W_per_m_K2_s": {"300 K": 35, "600 K": 71, "900 K": 90}, "doping_at_that_power_factor_per_cm3": {"300 K": 1e+21, "600 K": 1e+21, "900 K": 1e+21}, "seebeck_coefficient_at_that_power_factor_microvolt_per_K": {"300 K": 173, "600 K": 244, "900 K": 276}, "gap_of_these_bands_eV": 6.65}, "structure": {"cell": {"a": 10.961, "b": 3.697, "c": 4.064}, "sites": [["Y", "4c", 0.1014, 0.25, 0.2467], ["O", "4c", 0.0165, 0.25, 0.7449], ["F", "4c", 0.2736, 0.25, 0.5884]], "relaxed_in": "r²SCAN", "starting_structure": "a calculated one from the Alexandria database"}, "ground_state": {"method": "r²SCAN", "program": "dft", "energy_above_hull_meV_per_atom": 19, "magnetic_order": "none"}, "notes_on_the_results": {"notes": ["The bands are r²SCAN's, corrected by a fit to HSE06's own levels at 44 k-points. Near the edges the fit misses a point that is left out of it by about 2 meV, on average.", "The bands have a gap of 6.65 eV, against a gap of 5.62 eV in r²SCAN with spin–orbit coupling.", "Within 0.3 eV of their top, the valence bands have maxima at Γ (one valley) and at the zone-boundary point k = (0.5, 0, 0) (one valley, 0.01 eV lower). Here k is in the reciprocal axes of the conventional cell. Valleys with a barrier of under 15 meV between them count as one. Where two bands cross, the interpolation can make the crossing look like a valley.", "The sums count the calculated bands' states within 1.2 eV of the band edges, with BoltzTraP2's limit on the Fermi function's argument (fd._FD_XMAX) set to 60. For the second set, our script finds the mean squared velocity at each energy in bins of 0.005 meV, on up to eight randomly shifted k-meshes.", "BoltzTraP2 interpolated the bands from 480 k-points that symmetry leaves distinct, and misses further points near the edges by about 1 meV. The crystal's lattice planes lie up to 11.0 Å apart, so each k-point near a band edge was put on a line of 12 across the zone, at right angles to those planes. As a check, the sums were repeated with lines of half as many, and with a Fourier series that is smoother from one line to the next, each time with other random shifts. That changes the given tables of Seebeck coefficients and conductivities by 1% or less, with a coefficient's size taken as at least 86 μV/K and at most 500. Any that it changes by over 5%, or doesn't give, is null, as is an axis's coefficient wherever its conductivity is. So is any mass or power factor that rests on one, or itself changes by over 10%, or whose best doping isn't settled. The values along an axis are null wherever it conducts under 2% as well as the best, since the fit's errors of a few meV can exceed the bands' own dispersion along it.", "The values without an axis are for grains of all orientations side by side. It can conduct under 5% as well along a as it does at best, so the coefficient there is of little use.", "The highest power factor is sought among the dopings of 10¹⁷ to 10²¹ per cm³ that give the coefficient the carriers' own sign, and leave the Fermi level within 0.5 eV of the gap. At 300, 600 and 900 K it is still rising at one of those limits.", "The remaining notes are on the crystal's structure and ground state.", "The crystal lies 19 meV per atom above another structure of this formula, a measured one (COD 2106385) in space group R-3m."]}, "run_times": {"this_property": ["r²SCAN+SOC single point with band energies, 8 runs (12 atoms, 60 k-points): from 7 s (bands at 12 k-points) to 45 s (bands at 133 k-points) on 16 vCPUs, summing to 2.8 min.", "Gaussian-process model of a hybrid's correction to the bands, 3 runs: 2 s each on 4 vCPUs (AMD EPYC), summing to 6 s.", "HSE06+SOC single point with band energies, 2 runs (12 atoms, 30 k-points, light settings): 65 s (bands at 14 k-points) and 96 s (bands at 18 k-points) on 16 vCPUs (AMD EPYC).", "BoltzTraP2, band interpolation and Boltzmann transport, 3 runs (12 atoms, 14 bands): from 20 s (480 irreducible k-points) to 25 s (272 irreducible k-points) on 4 vCPUs (AMD EPYC), summing to 69 s.", "BoltzTraP2, band interpolation and search for valleys (12 atoms, 14 bands, 220 irreducible k-points): 4 s on 4 vCPUs (AMD EPYC).", "Together these used 92 vCPU-minutes."]}}